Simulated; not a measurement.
{"material": "amorphous SiO₂/largely crystalline HfO₂ with an oxide layer of 50% Ga and 50% Sr", "family": "dipole layers between amorphous silica and largely crystalline hafnia", "design": {"dopant": "Sr", "codopant": "Ga", "share": 50}, "added_cations_1e14_per_cm2": {"Ga": 3.63, "Sr": 3.63}, "method": "Learned potentials made this structure. NEP89 quenched the two films, and PET-MAD relaxed them, and then, with every mass set to 25 u, melted the middle of the stack at 5000 K, held it at 3200 K for 4.5 ps, cooled it to 1400 K in 9 ps and then to 100 K, and relaxed it. r²SCAN at 500 eV (PAW, Γ point, dipole correction) then relaxed it for up to 12 steps, towards 0.12 eV/Å. Atoms tagged 0 stayed where the potentials put them, and those tagged 2 moved as one body. The undoped stacks' and crystalline oxides' values were calculated beforehand in the DFT code, with the same PAW files. A threshold shift is the vacuum step of a blank, which is the same stack with a layer of HfO₂, less this stack's.", "check_against_measurements": "This method missed its check: for six elements, differences between mean shifts were 0.32 V off, where 0.25 was allowed and predicting no change gives 0.44. That supports a large change's direction, and not its size. The other quantities are unchecked. No measured shift was compared for Ga. Measured with Sr alone, in other stacks: the most negative of five caps of unknown dose (Kirsch et al., Applied Physics Letters, 2008), whose shifts were 0.25 to 0.6 V in size (Sivasubramani et al., VLSI Symposium 2007).", "limits": "There is no silicon channel, gate metal or fixed charge, and the layer was put at the interface by hand. The potentials have no explicit long-range electrostatics. PET-MAD's energies favour large dipoles more than r²SCAN's do, so it probably exaggerates differences between layers. The slab's free faces can set its gap. The melt's height is fixed by an assumed volume for each oxide, which the added thickness mostly repeats.", "note": "This is one small glass. Its step scatters from glass to glass by 0.6 to 1.2 V, depending on the layer, so only the mean of many is a prediction. A state's shares are as the DFT code divides it among the atoms, and another division would give other shares.", "zero_of_the_shifts": "The blank only adds HfO₂ to HfO₂, which should shift nothing, yet its vacuum step lies 0.26 ± 0.05 V from that of the stack with no layer, for an unknown cause. So the zero of these shifts is unsure by about that much, and those from the blank were mostly more negative than the measured ones.", "threshold_shift_of_all_cells_V": {"mean": -0.615, "standard_error": 0.08, "cells": 128, "mean_from_the_stack_with_no_layer": -0.35}, "r2SCAN": {"vacuum_step_hafnia_less_silica_eV": 0.578, "slab_gap_eV": 3.384, "highest_filled_state_shares": {"O": 0.96, "Si": 0.0, "Hf": 0.04, "Sr": 0.0, "Ga": 0.0}, "lowest_empty_state_shares": {"O": 0.65, "Si": 0.29, "Hf": 0.0, "Sr": 0.04, "Ga": 0.03}, "threshold_shift_V": -2.432, "largest_force_left_eV_per_angstrom": 0.102, "dopants": {"Ga": {"effective_coordination_number": 3.88, "oxygen_bond_angstrom": 1.825, "share_of_its_oxygens_on_Si": 0.54, "share_of_its_oxygens_on_Hf": 0.23}, "Sr": {"effective_coordination_number": 5.53, "oxygen_bond_angstrom": 2.507, "share_of_its_oxygens_on_Si": 0.68, "share_of_its_oxygens_on_Hf": 0.41}}, "Si_O_Si_bridges": 40, "oxygens_on_one_Si": 16, "O_O_bonds": 0}, "structure_from_the_learned_potentials": {"cell_angstrom": [10.5, 10.5, 29.0], "elements": "O O O O O O O O O O Si O O Si O Si O Si Si Si O O Si O Si Si O O O O O O O O O Si Si Si Si O O O O Si Si Si Si O O O O O O Si O Si Si Si O Si Si O O O Si O O O O O O O Hf O O Hf O O O Hf Hf O Hf O Hf Hf Hf Hf O Hf O O Hf O O O Hf Hf Hf O O O O O O O O O O O O Hf Hf O Hf Hf O O O Hf O O Hf O O O O O Hf O O O O O O Hf O O Hf O O O O Hf O Sr Ga Ga O O Sr O O Ga O O Sr Sr O O Ga O", "tags": "000000101001100110010111001110000001011111110011010100101011101010111111111211222211112211212122112222211112221211221211111121212122122122112222111111111111111111", "positions_angstrom": [[5.554, 1.892, 6.295], [6.562, 4.452, 5.786], [10.26, 9.547, 7.732], [0.335, 1.472, 8.851], [4.855, 10.169, 7.659], [3.696, 0.195, 5.318], [9.94, 5.437, 12.104], [0.95, 10.071, 5.405], [2.41, 10.403, 12.162], [6.982, 8.707, 7.76], [5.445, 3.518, 6.589], [1.18, 6.145, 15.888], [5.625, 6.604, 12.705], [2.313, 3.588, 6.222], [0.058, 5.784, 7.998], [3.528, 7.313, 9.658], [3.235, 6.324, 14.031], [0.138, 5.9, 6.383], [1.889, 1.726, 8.454], [3.594, 0.507, 13.166], [4.656, 7.613, 8.564], [2.364, 6.604, 8.786], [9.721, 0.647, 17.305], [7.787, 3.704, 9.845], [2.177, 0.62, 5.779], [10.296, 10.442, 9.06], [5.549, 4.159, 11.694], [9.815, 0.02, 12.524], [10.194, 2.835, 11.324], [8.821, 9.131, 5.701], [3.919, 3.954, 6.131], [5.776, 3.847, 8.179], [0.394, 7.495, 6.033], [2.238, 0.575, 7.387], [6.264, 9.827, 5.519], [6.018, 0.028, 11.253], [7.304, 8.705, 6.147], [0.404, 4.228, 11.527], [0.958, 6.028, 9.322], [5.375, 8.013, 17.219], [8.969, 10.188, 9.972], [6.416, 5.906, 10.044], [3.185, 8.786, 10.278], [1.888, 6.993, 14.698], [7.601, 5.665, 6.229], [6.919, 4.729, 8.983], [8.879, 9.655, 11.543], [2.293, 8.409, 15.342], [7.612, 5.646, 7.851], [3.972, 6.167, 10.751], [9.173, 5.46, 5.782], [9.19, 10.264, 18.548], [2.057, 3.175, 7.77], [10.387, 9.056, 6.189], [0.908, 9.798, 10.048], [5.102, 0.3, 6.175], [4.854, 6.689, 14.176], [5.566, 8.991, 8.525], [0.814, 7.316, 13.385], [2.361, 10.148, 10.571], [5.479, 5.75, 11.358], [7.103, 7.134, 5.692], [3.35, 0.147, 14.684], [1.957, 2.213, 5.356], [10.421, 7.004, 12.038], [1.336, 4.87, 5.872], [5.754, 9.477, 10.045], [7.355, 9.958, 11.978], [1.097, 4.587, 10.066], [0.607, 7.055, 10.541], [2.735, 1.172, 9.807], [5.942, 1.523, 10.673], [4.139, 9.155, 16.16], [1.963, 3.516, 15.472], [8.456, 7.597, 19.935], [1.322, 7.24, 22.149], [6.621, 2.953, 18.043], [8.461, 4.88, 19.698], [8.321, 5.875, 23.625], [10.072, 4.576, 23.254], [4.824, 1.991, 22.152], [4.824, 5.872, 23.621], [8.577, 6.27, 18.226], [8.34, 2.49, 20.111], [3.128, 3.875, 19.842], [6.652, 4.414, 16.311], [6.57, 9.824, 23.251], [6.574, 4.579, 23.252], [1.716, 4.152, 12.477], [10.013, 8.813, 19.614], [6.57, 8.352, 21.859], [1.456, 4.867, 19.546], [1.321, 1.99, 22.153], [1.324, 2.371, 20.066], [1.32, 8.68, 23.674], [8.32, 0.622, 23.629], [4.779, 6.62, 18.401], [1.722, 1.087, 18.517], [10.07, 9.826, 23.252], [3.072, 3.101, 21.868], [10.072, 3.102, 21.866], [8.318, 8.681, 23.671], [4.825, 3.432, 23.678], [3.27, 5.341, 17.671], [2.883, 7.879, 17.98], [3.052, 2.69, 18.062], [4.888, 3.062, 16.27], [4.818, 0.622, 23.624], [10.072, 8.351, 21.862], [3.072, 8.353, 21.862], [1.336, 7.556, 19.992], [8.321, 7.24, 22.147], [4.981, 1.735, 17.895], [8.223, 5.714, 16.342], [4.821, 7.24, 22.147], [3.073, 4.576, 23.254], [6.541, 5.593, 18.239], [1.322, 5.871, 23.622], [8.976, 0.51, 15.919], [6.676, 3.912, 19.797], [10.182, 4.974, 17.955], [7.798, 2.229, 12.728], [1.331, 6.335, 18.058], [3.503, 0.065, 18.473], [8.322, 3.433, 23.679], [10.193, 7.616, 17.977], [10.069, 5.823, 21.666], [4.981, 8.231, 14.63], [8.322, 1.989, 22.154], [4.607, 7.718, 20.037], [1.321, 3.429, 23.682], [3.064, 0.574, 21.668], [4.794, 4.88, 19.822], [3.072, 5.825, 21.668], [10.067, 0.573, 21.669], [2.955, 8.922, 19.693], [4.821, 8.68, 23.675], [6.569, 0.574, 21.668], [10.016, 3.526, 19.544], [4.85, 2.309, 19.975], [1.318, 0.621, 23.626], [6.573, 5.824, 21.664], [6.574, 3.102, 21.865], [3.07, 9.827, 23.252], [5.434, 5.581, 15.192], [0.66, 10.104, 14.622], [6.976, 2.93, 11.287], [1.943, 2.886, 13.802], [9.232, 8.095, 11.885], [4.988, 10.483, 12.528], [9.991, 4.057, 15.677], [0.813, 0.188, 16.994], [0.313, 2.064, 14.035], [9.57, 1.85, 12.703], [3.426, 2.122, 12.986], [5.37, 0.281, 16.607], [3.483, 3.361, 10.878], [6.938, 1.049, 14.806], [7.744, 3.199, 15.373], [10.19, 2.165, 17.941], [3.324, 3.929, 16.491], [1.25, 10.074, 19.726]]}, "structure_after_r2SCAN": {"cell_angstrom": [10.5, 10.5, 29.0], "elements": "O O O O O O O O O O Si O O Si O Si O Si Si Si O O Si O Si Si O O O O O O O O O Si Si Si Si O O O O Si Si Si Si O O O O O O Si O Si Si Si O Si Si O O O Si O O O O O O O Hf O O Hf O O O Hf Hf O Hf O Hf Hf Hf Hf O Hf O O Hf O O O Hf Hf Hf O O O O O O O O O O O O Hf Hf O Hf Hf O O O Hf O O Hf O O O O O Hf O O O O O O Hf O O Hf O O O O Hf O Sr Ga Ga O O Sr O O Ga O O Sr Sr O O Ga O", "tags": "000000101001100110010111001110000001011111110011010100101011101010111111111211222211112211212122112222211112221211221211111121212122122122112222111111111111111111", "positions_angstrom": [[5.554, 1.892, 6.295], [6.562, 4.452, 5.786], [10.26, 9.547, 7.732], [0.335, 1.472, 8.851], [4.855, 10.169, 7.659], [3.696, 0.195, 5.318], [9.946, 5.489, 12.074], [0.95, 10.071, 5.405], [2.367, 10.436, 12.162], [6.982, 8.707, 7.76], [5.445, 3.518, 6.589], [1.169, 6.27, 15.695], [5.646, 6.712, 12.619], [2.313, 3.588, 6.222], [0.058, 5.784, 7.998], [3.517, 7.353, 9.656], [3.222, 6.477, 13.838], [0.138, 5.9, 6.383], [1.889, 1.726, 8.454], [3.564, 0.577, 13.129], [4.656, 7.613, 8.564], [2.328, 6.719, 8.766], [9.703, 0.812, 17.126], [7.799, 3.708, 9.823], [2.177, 0.62, 5.779], [10.296, 10.442, 9.06], [5.547, 4.205, 11.678], [9.821, 0.077, 12.417], [10.255, 2.907, 11.243], [8.821, 9.131, 5.701], [3.919, 3.954, 6.131], [5.776, 3.847, 8.179], [0.394, 7.495, 6.033], [2.238, 0.575, 7.387], [6.264, 9.827, 5.519], [5.983, 0.079, 11.221], [7.304, 8.705, 6.147], [0.442, 4.303, 11.501], [0.942, 6.105, 9.302], [5.454, 8.166, 17.061], [8.946, 10.204, 9.928], [6.421, 5.92, 10.019], [3.199, 8.814, 10.304], [1.888, 7.13, 14.53], [7.601, 5.665, 6.229], [6.919, 4.729, 8.983], [8.834, 9.705, 11.506], [2.283, 8.536, 15.184], [7.612, 5.646, 7.851], [3.964, 6.175, 10.705], [9.173, 5.46, 5.782], [9.176, 10.419, 18.364], [2.057, 3.175, 7.77], [10.387, 9.056, 6.189], [0.916, 9.801, 10.03], [5.102, 0.3, 6.175], [4.825, 6.853, 14.063], [5.566, 8.991, 8.525], [0.801, 7.454, 13.24], [2.354, 10.172, 10.576], [5.476, 5.792, 11.328], [7.103, 7.134, 5.692], [3.314, 0.304, 14.658], [1.957, 2.213, 5.356], [10.35, 7.079, 11.968], [1.336, 4.87, 5.872], [5.763, 9.5, 10.029], [7.324, 10.042, 11.953], [1.159, 4.691, 10.06], [0.474, 7.14, 10.45], [2.735, 1.184, 9.8], [5.904, 1.57, 10.627], [4.12, 9.282, 16.117], [1.964, 3.651, 15.367], [8.474, 7.742, 19.714], [1.339, 7.345, 21.924], [6.632, 3.109, 17.826], [8.47, 5.025, 19.484], [8.339, 5.98, 23.4], [10.09, 4.68, 23.028], [4.842, 2.096, 21.927], [4.842, 5.977, 23.396], [8.593, 6.427, 18.02], [8.359, 2.631, 19.885], [3.14, 4.007, 19.661], [6.656, 4.562, 16.127], [6.588, 9.929, 23.026], [6.592, 4.684, 23.027], [1.749, 4.231, 12.441], [10.028, 8.967, 19.408], [6.588, 8.456, 21.634], [1.499, 5.024, 19.325], [1.338, 2.094, 21.928], [1.346, 2.512, 19.845], [1.338, 8.785, 23.449], [8.337, 0.727, 23.403], [4.813, 6.756, 18.2], [1.738, 1.232, 18.303], [10.087, 9.931, 23.027], [3.09, 3.206, 21.642], [10.09, 3.206, 21.64], [8.336, 8.786, 23.446], [4.843, 3.536, 23.453], [3.296, 5.519, 17.437], [2.933, 8.058, 17.752], [3.084, 2.83, 17.866], [4.908, 3.168, 16.045], [4.836, 0.727, 23.398], [10.09, 8.456, 21.637], [3.089, 8.458, 21.636], [1.369, 7.697, 19.76], [8.339, 7.344, 21.921], [5.006, 1.867, 17.706], [8.221, 5.872, 16.14], [4.838, 7.345, 21.922], [3.09, 4.68, 23.029], [6.561, 5.726, 18.045], [1.34, 5.976, 23.397], [8.957, 0.652, 15.742], [6.694, 4.054, 19.599], [10.201, 5.135, 17.758], [7.836, 2.261, 12.633], [1.351, 6.486, 17.857], [3.511, 0.19, 18.245], [8.34, 3.537, 23.453], [10.217, 7.781, 17.764], [10.087, 5.928, 21.441], [4.933, 8.385, 14.513], [8.34, 2.094, 21.928], [4.623, 7.85, 19.827], [1.339, 3.534, 23.456], [3.082, 0.678, 21.442], [4.804, 5.006, 19.603], [3.089, 5.929, 21.442], [10.085, 0.678, 21.443], [2.975, 9.068, 19.504], [4.839, 8.785, 23.45], [6.586, 0.679, 21.442], [10.019, 3.675, 19.347], [4.864, 2.423, 19.766], [1.336, 0.726, 23.401], [6.591, 5.929, 21.439], [6.592, 3.207, 21.639], [3.088, 9.932, 23.027], [5.366, 5.735, 15.09], [0.616, 10.164, 14.516], [6.953, 2.962, 11.254], [1.965, 2.94, 13.745], [9.127, 8.136, 11.851], [4.937, 10.529, 12.468], [9.992, 4.232, 15.486], [0.788, 0.339, 16.812], [0.331, 2.136, 13.94], [9.607, 1.911, 12.608], [3.417, 2.18, 12.875], [5.4, 0.396, 16.461], [3.486, 3.43, 10.812], [6.912, 1.197, 14.702], [7.741, 3.377, 15.152], [10.176, 2.323, 17.74], [3.368, 4.069, 16.327], [1.268, 10.218, 19.501]]}, "run_times": ["melt and quench of 2 cells with the learned potential PET-MAD, 64 runs (162 atoms): 2,303 to 5,479 s each on 4 vCPUs (AMD EPYC, Intel Xeon).", "r²SCAN relaxation, 128 runs (162 atoms): 106 to 926 s each on 16 vCPUs (AMD EPYC, Intel Xeon).", "HSE06 single point, 4 runs (162 atoms): 407 to 569 s each on 16 vCPUs (AMD EPYC)."]}